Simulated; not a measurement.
{"step": "TiCl2* → TiCl* + Cl*", "face": "C49-TiSi₂(021)", "about": "Part of a network of reactions for the thermal atomic layer deposition of TiSi2 on itself. The slab was cut from the crystal at rev-vdW-DF2's lattice (a = 3.537, b = 13.585, c = 3.572 Å), and is 8.6 Å thick, with its lowest 56% of atoms held and Si outermost. In rev-vdW-DF2 it had the lowest surface energy, by only 0.1%, of 34 endings of 9 low-index faces that aren't polar, each in its smallest cell, at chemical potentials midway between those of the film's equilibria with its two neighbouring solids. In rev-vdW-DF2's tests of this slab with Cl, CO and an adatom, a finer k-mesh than the energies' moved an energy of adsorption by up to 0.010 eV (0.7%), a wider cell (where the site was the same) by 0.01 eV (0.8%), and more held layers by 0.04 eV (3.3%), where the percentages are of those energies' mean size. By rev-vdW-DF2's static energies this ending would take up more Si even at the film's Si-poor limit, so a lone fragment here binds to a face that would probably be partly covered. The solid TiSi2 of a cycle's reactions is the usual form, against which this one's static energy is -0.015 eV an atom in rev-vdW-DF2. The film is taken to be this form of the crystal, though it may grow in another, or be amorphous.", "method": "Plane-wave PAW DFT in our DFT code. rev-vdW-DF2 made the structures and vibrations, from starts that learned potentials proposed, and r²SCAN+rVV10, optB88-vdW and RPBE are single points on those structures. optB88-vdW is close kin to rev-vdW-DF2, so their agreement shows little, and RPBE has no dispersion, so it binds large fragments too weakly. A star marks what is adsorbed. Each fragment is alone in its cell on a clean face, where a film that grows is crowded and rough. Energies are electronic, with no zero-point energy unless they say so. The slab is Ti30Si60, with its lowest 50 atoms held, in a cell of 1.36 nm² by 25 Å, with a dipole correction. Its k-mesh is 2×2 shifted for structures and 3×3 for energies, which are extrapolated from a Gaussian smearing of 0.2 eV. Each energy had a search for lower electronic states. rev-vdW-DF2's also tested for a magnet, and the other methods have spin only where it found one. Wavenumbers are with the slab held still, so by the reduced mass the stretch of a bond to one of its atoms is too low, by up to about half where that atom is much the lighter. Reactants and products are each at their lowest found, and apart, from runs that aren't among those timed here. Atoms count as bonded within 1.22 times the sum of their covalent radii plus 0.1 Å, and hollows of different stacking aren't told apart.", "search": "The learned potential PET-MAD began 18 scans and 40 guesses with the bonds half made, and refined the lowest, which it also tried at 24 other places. Another learned potential climbed from 32 copies of the lowest tops. DFT tried 3 of the lowest paths, and a lower one may exist. Moves between sites and conformers are taken to be faster than the step. One calculator jumped between all these structures, which is the likely cause of any warning on its trajectory's energy.", "known_errors": ["Against 15 barriers of small molecules on Ru, Rh, Ir and NiAl, derived from measurements (three are those of functionals that match molecular beams, one of them RPBE), the mean absolute error was 0.41 eV (46% of the mean size) in rev-vdW-DF2, 0.50 (55%) in r²SCAN+rVV10, 0.35 (39%) in optB88-vdW and 0.16 (18%) in RPBE. On average rev-vdW-DF2 put the 7 from the gas 0.56 eV (77%) too low, the 5 splittings on the surface 0.29 eV (31%) too low and the 3 recombinations 0.28 eV (22%) too high. In rev-vdW-DF2, 29 differences between them of over 0.2 eV (0.87 on average) were 58% off, and 86% had the right sign. So rev-vdW-DF2 missed our pass mark (0.2 eV and 25%, with differences under 50% off and 85% right in sign). RPBE met it. Trends between faces are barely tested. No measured case had a halogen, a precursor or a large ligand, or was on Mo or a silicide.", "In all 26 whole reactions that were checked against tabulated enthalpies (of metal halides, carbonyls and RuO₄), all four methods put the way from the gaseous precursor to the film too far uphill, by a mean 1.6 to 1.9 eV a molecule (47% to 57% of the mean size). Their spread doesn't show this error, and how it's shared among the steps is unknown.", "A random 162 steps were searched again on PET-MAD alone, about three times as hard and from another seed. In rev-vdW-DF2 its top was over 0.1 eV lower (about 14% of a typical barrier) in 24, and that much higher in 11. Only 10 of the lower ones were converged saddles that lead to the products, and those were at most 0.5 eV lower.", "As a test of the program alone, VASP made r²SCAN+rVV10 single points on the same structures for 1099 steps of smaller fragments without spin. Its barriers differed from our DFT code's by a mean 0.004 eV (0.6% of their mean size), and by at most 0.03."], "outcome": "The top is a saddle that was converged on DFT's forces, with a negative curvature along its mode. DFT relaxations from its two sides gave the structures before and after it. Those could stop at 0.05 eV/Å, so either may be a shelf and no true minimum.", "top_above_the_reactants_eV": {"rev-vdW-DF2": 0.29, "r²SCAN+rVV10": 0.14, "optB88-vdW": 0.27, "RPBE": 0.02, "range": "0.27 eV, 150% of their mean size (0.15 eV without RPBE)"}, "reaction_energy_eV": {"rev-vdW-DF2": -0.32, "r²SCAN+rVV10": -0.4, "optB88-vdW": -0.3, "RPBE": -0.35, "range": "0.10 eV, 29% of their mean size (0.10 eV without RPBE)", "signs": "agree"}, "rates": {"about": "By transition-state theory, at kT/h over the highest in free energy of the top and the two sides, with no tunnelling, diffusion or count of equivalent paths. Where two fragments meet, a constant is per site, and is to be multiplied by both coverages. The adsorbate's atoms vibrate harmonically on a rigid slab, with imaginary modes and those under 50 cm⁻¹ raised to that, which understates the entropy of what is loosely bound.", "°C": [200, 300, 400], "forward": {"rev-vdW-DF2_zero_point_change_to_the_top_eV": -0.01, "rev-vdW-DF2_prefactor_over_the_top_at_300_°C_per_s": "4.1e+12", "log10_rate_constant_per_s": {"rev-vdW-DF2": [9.6, 10.2, 10.5], "r²SCAN+rVV10": [11.2, 11.5, 11.7], "optB88-vdW": [9.9, 10.4, 10.7], "RPBE": [12.5, 12.6, 12.6], "range": [2.9, 2.4, 2.1], "range_without_RPBE": [1.6, 1.3, 1.2]}}, "backward": {"rev-vdW-DF2_zero_point_change_to_the_top_eV": -0.01, "rev-vdW-DF2_prefactor_over_the_top_at_300_°C_per_s": "4.9e+12", "log10_rate_constant_per_s": {"rev-vdW-DF2": [6.3, 7.5, 8.3], "r²SCAN+rVV10": [7.1, 8.1, 8.8], "optB88-vdW": [6.8, 7.8, 8.6], "RPBE": [8.9, 9.6, 10.1], "range": [2.6, 2.1, 1.8], "range_without_RPBE": [0.8, 0.6, 0.5]}}}, "in_rev-vdW-DF2": {"apart": {"TiCl2*": "Ti to 3 Si and 2 Ti; Cl to 1 Ti", "TiCl*": "Ti to 4 Si and 2 Ti", "Cl*": "Cl to 1 Si and 1 Ti"}, "along_the_path": {"before": {"eV_against_the_top_on_the_structures_mesh": -0.1, "parting_Ti1–Cl2_Å": 2.48, "bonded": "Ti to 4 Si and 2 Ti; Cl to 1 Si"}, "top": {"eV_against_the_top_on_the_structures_mesh": 0.0, "parting_Ti1–Cl2_Å": 3.16, "bonded": "Ti to 4 Si and 2 Ti; Cl to 1 Si"}, "after": {"eV_against_the_top_on_the_structures_mesh": -0.09, "parting_Ti1–Cl2_Å": 3.98, "bonded": "Ti to 4 Si and 2 Ti; Cl to 1 Si"}}, "at_the_top": {"bonds_to_the_slab_Å": {"Ti1–Si(s)": [2.53, 2.53, 2.74, 2.89], "Ti1–Ti(s)": [2.93, 2.93], "Cl2–Si(s)": [2.15]}, "own_bonds_Å": {"Ti1–Cl3": 2.23}, "bader_charge_e": 0.01, "bader_charges_e": {"Ti1": 1.3, "Cl2": -0.72, "Cl3": -0.57}, "work_function_eV": {"clean": 4.95, "with_it": 5.41}, "d_band_centre_of_the_bonded_atoms_when_clean_eV": 1.01, "moment_of_the_cell_μB": 0.74, "largest_move_of_a_slab_atom_Å": 0.21, "wavenumbers_cm-1": "55i 46 63 76 133 169 215 287 418", "structure_Å": "Ti1 0.00 0.00 0.81; Cl2 1.83 2.11 2.28; Cl3 -0.51 -0.59 2.89; Si(s) -0.33 -0.37 -1.88; Ti(s) 2.22 -0.17 -1.10; Ti(s) -0.48 2.17 -1.10; Si(s) 0.54 -2.21 -0.29; Si(s) -2.26 0.22 -0.29; Si(s) 1.84 2.12 0.12"}}, "run_times": ["a search for a fragment's poses with the learned potential PET-MAD (93 atoms): 652 s on 16 vCPUs (Intel Xeon).", "a search for a step's saddles with the learned potential PET-MAD (93 atoms): 426 s on 16 vCPUs (AMD EPYC).", "rev-vdW-DF2 search for a saddle and its ends in our DFT code, with the learned potential PET-MAD choosing the steps (93 atoms): 1,086 s on 16 vCPUs (AMD EPYC).", "rev-vdW-DF2 relaxation of a slab in our DFT code (90 atoms): 52 s on 16 vCPUs (Intel Xeon).", "rev-vdW-DF2 single point on a slab in our DFT code, with a search for lower electronic states, 3 runs (90 to 93 atoms): 31 to 727 s each on 16 vCPUs (AMD EPYC, Intel Xeon).", "r²SCAN+rVV10 single point on a slab in our DFT code, with a search for lower electronic states, 2 runs (90 to 93 atoms): 119 to 356 s each on 16 vCPUs (AMD EPYC).", "optB88-vdW single point on a slab in our DFT code, with a search for lower electronic states, 2 runs (90 to 93 atoms): 33 to 408 s each on 16 vCPUs (AMD EPYC, Intel Xeon).", "RPBE single point on a slab in our DFT code, with a search for lower electronic states, 2 runs (90 to 93 atoms): 44 to 374 s each on 16 vCPUs (AMD EPYC).", "searches for saddles and their ends with a learned potential, and not DFT (93 atoms): 24 s on one shared H100.", "rev-vdW-DF2 force constants of an adsorbate by finite differences in our DFT code (93 atoms): 502 s on 16 vCPUs (AMD EPYC)."]}